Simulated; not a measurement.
{"formula": "NaBaScSi2O7", "space_group": "P2_1/m", "property": "Seebeck coefficient against doping and temperature", "of": {"carriers": "electrons"}, "method": {"name": "Boltzmann equation at a constant relaxation time, on HSE06's bands with spin–orbit coupling, as our own script fitted them to its levels and r²SCAN's", "program": "The DFT code and BoltzTraP2 26.3.1", "known_error": "In our only tests with gaps over 1 eV in r²SCAN, on three oxides and TiCoSb, whose gaps reach 2.2 eV, it fell short of all 14 measured coefficients, typically by a third."}, "notes": ["BoltzTraP2 interpolated the bands from 265 k-points that symmetry leaves distinct, and misses further points near the edges by about 2 meV.", "Each mass is that of one parabolic band with as many electrons and the same conductivity or Seebeck coefficient.", "The values without an axis are for grains of all orientations side by side. In so low a symmetry the axes are the conductivity's principal ones, which are found anew at each doping and temperature.", "While one sign of carrier conducts, the coefficient depends on how the relaxation time changes with energy, and not on its length. The second set of values has scattering in proportion to the density of states, which in doped crystals missed measurements by more, nearly always falling short, and sometimes had the wrong sign.", "Doping only moves the Fermi level in the static crystal's bands, which is crude at 10²¹ per cm³. Phonon drag and polarons are left out, and whether the crystal can be so doped or so heated isn't calculated.", "The remaining notes are on the crystal's structure and ground state.", "The gap in r²SCAN is typically 20 to 30% too narrow, by our tests."], "caution": "Some of these results are doubtful; see the notes after them.", "structure": {"cell": {"a": 6.84, "b": 5.637, "c": 8.822, "beta": 109.45}, "sites": [["Na", "2e", 0.2285, 0.25, 0.0042], ["Ba", "2e", 0.206, 0.25, 0.5343], ["Sc", "2e", 0.8001, 0.25, 0.7335], ["Si", "2e", 0.5522, 0.25, 0.3193], ["Si", "2e", 0.8584, 0.25, 0.1562], ["O", "2e", 0.6129, 0.25, 0.1515], ["O", "2e", 0.763, 0.25, 0.4752], ["O", "2e", 0.8645, 0.25, 0.9757], ["O", "4f", 0.036, 0.5092, 0.7489], ["O", "4f", 0.4183, 0.0139, 0.3146]], "relaxed_in": "r²SCAN", "starting_structure": "a measured one from the Crystallography Open Database"}, "values": {"net_doping_per_cm3": [1e+18, 1e+19, 1e+20, 1e+21], "seebeck_coefficient_microvolt_per_K": {"300 K": [-418, -222, -91, null], "600 K": [-521, -326, -162, null], "900 K": [-580, -383, -196, -40]}, "seebeck_coefficient_with_scattering_by_density_of_states_microvolt_per_K": {"300 K": [-374, -184, -62, null], "600 K": [-476, -283, -148, null], "900 K": [-546, -351, -177, 59]}, "seebeck_coefficient_by_axis_microvolt_per_K": {"best conducting": {"300 K": [-418, -224, -97, null], "600 K": [-524, -329, -162, null], "900 K": [-578, -381, -190, -78]}, "second": {"300 K": [-415, -219, -77, null], "600 K": [-525, -330, -170, null], "900 K": [-586, -389, -201, -24]}, "third": {"300 K": [-420, -224, -97, null], "600 K": [-512, -317, -151, null], "900 K": [-575, -379, -196, -14]}}, "conductivity_over_relaxation_time_1e18_per_ohm_m_s": {"300 K": [0.052, 0.52, 4.5, null], "600 K": [0.052, 0.52, 5.4, null], "900 K": [0.055, 0.55, 5.8, 39]}, "conductivity_over_relaxation_time_by_axis_1e18_per_ohm_m_s": {"best conducting": {"300 K": [0.057, 0.57, 5.2, null], "600 K": [0.058, 0.58, 6.2, null], "900 K": [0.062, 0.62, 6.6, 42]}, "second": {"300 K": [0.05, 0.5, 4.2, null], "600 K": [0.05, 0.5, 5.3, null], "900 K": [0.054, 0.54, 5.9, 39]}, "third": {"300 K": [0.048, 0.49, 4.2, null], "600 K": [0.047, 0.47, 4.6, null], "900 K": [0.048, 0.48, 5.0, 36]}}, "fermi_level_above_the_conduction_band_bottom_eV": {"300 K": [-0.06, 0.01, 0.13, null], "600 K": [-0.17, -0.05, 0.12, null], "900 K": [-0.31, -0.13, 0.09, 0.49]}, "conductivity_mass_in_electron_masses": {"300 K": [0.55, 0.54, 0.62, null], "600 K": [0.54, 0.54, 0.52, null], "900 K": [0.51, 0.51, 0.48, 0.72]}, "seebeck_mass_in_electron_masses": {"300 K": [0.55, 0.54, 0.7, null], "600 K": [0.62, 0.63, 0.73, null], "900 K": [0.65, 0.65, 0.66, 0.45]}, "highest_power_factor_over_relaxation_time_1e10_W_per_m_K2_s": {"300 K": 7.0, "600 K": 16, "900 K": 24}, "doping_at_that_power_factor_per_cm3": {"300 K": 2e+20, "600 K": 2e+20, "900 K": 2e+20}, "seebeck_coefficient_at_that_power_factor_microvolt_per_K": {"300 K": -77, "600 K": -123, "900 K": -152}, "with_a_coefficient_of_at_least_100_microvolt_per_K": {"highest_power_factor_over_relaxation_time_1e10_W_per_m_K2_s": {"300 K": 2.9}, "doping_at_that_power_factor_per_cm3": {"300 K": 2e+19}, "seebeck_coefficient_at_that_power_factor_microvolt_per_K": {"300 K": -152}}, "gap_of_these_bands_eV": 6.39}, "ground_state": {"method": "r²SCAN", "program": "dft", "energy_above_hull_meV_per_atom": 0, "magnetic_order": "none"}, "notes_on_the_results": {"notes": ["The bands are r²SCAN's, corrected by a fit to HSE06's own levels at 60 k-points. Near the edges the fit misses a point that is left out of it by about 18 meV, on average.", "The bands have a gap of 6.39 eV, against a gap of 5.37 eV in r²SCAN with spin–orbit coupling.", "Within 0.3 eV of their bottom, the conduction bands have minima at Γ (one valley). Near the conduction band's bottom the fit misses one of HSE06's own levels by 30 meV, so a valley there may be only the fit's, and the electrons' masses and coefficients may be well off.", "A null Seebeck coefficient at one doping is where the Fermi level would lie over 0.5 eV beyond the gap, which wasn't calculated.", "The highest power factor is sought among the dopings of 10¹⁷ to 10²¹ per cm³ that give the coefficient the carriers' own sign, and leave the Fermi level within 0.5 eV of the gap. At 300 K its coefficient is under 100 μV/K in size, so the carriers' own conduction of heat would leave a poor thermoelectric."]}, "run_times": {"this_property": ["r²SCAN+SOC single point with band energies, 8 runs (24 atoms, 36 k-points): from 19 s (bands at 6 k-points) to 1.8 min (bands at 50 k-points) on 16 vCPUs, summing to 7.2 min.", "Gaussian-process model of a hybrid's correction to the bands, 5 runs: 1 to 4 s each on 4 vCPUs, summing to 15 s.", "HSE06+SOC single point with band energies, 4 runs (24 atoms, 12 k-points, light settings): from 3.4 min to 5.1 min (both of those: bands at 12 k-points) on 16 vCPUs (Intel Xeon), summing to 16 min.", "BoltzTraP2, band interpolation and Boltzmann transport (24 atoms, 21 bands, 265 irreducible k-points): 23 s on 4 vCPUs (AMD EPYC).", "BoltzTraP2, band interpolation and search for valleys (24 atoms, 21 bands, 265 irreducible k-points): 10 s on 4 vCPUs (AMD EPYC).", "Together these used 6.2 vCPU-hours."]}}